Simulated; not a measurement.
{"formula": "ScHfTaO6", "space_group": "P4_2nm", "property": "infrared spectrum", "method": {"name": "r²SCAN, from the harmonic vibrations at Γ and the Born charges", "program": "dft", "known_error": "In our tests of r²SCAN on 200 measured infrared and Raman lines of 41 crystals, half of the frequencies were within 1.6% and nine in ten within 7%, soft ones worst, but no intensity was compared with a measurement."}, "notes": ["By symmetry, the optical modes are 3B1 + 9B2, seen in Raman spectra alone; 8A1 + 14E, seen in both Raman and infrared spectra; and 3A2, seen in neither.", "Only a few kinds of bond are examined in naming a mode's motion, so it may also stretch others.", "The lines are at their harmonic, transverse frequencies. Stability away from Γ wasn't calculated. Intensities are areas, averaged over directions and for a mole of the formula as it's written. A relative one has the largest as 100, and is null where symmetry forbids the line. Brackets give the direction of the field that is absorbed. Only the main shares of the kinetic energy are given.", "The values leave out spin–orbit coupling.", "The remaining notes are on the crystal's structure and ground state.", "In a wide-gap oxide of Ti, V, Nb, Ta, Mo or W, the gap in r²SCAN is typically 0 to 15% below the measured edge of absorption, by our tests."], "caution": "Some of these results are doubtful; see the notes after them.", "values": {"infrared_active_lines": 22, "strongest_line_cm-1": 277, "its_intensity_km_per_mol": 3819, "total_intensity_km_per_mol": 13086, "highest_polar_longitudinal_frequency_cm-1": 812, "lines": [{"frequency_cm-1": 64, "symmetry": "E (⊥ c)", "relative_intensity": 0, "raman_active": true, "kinetic_energy": "Hf 52%, Ta 46%"}, {"frequency_cm-1": 111, "symmetry": "B2", "relative_intensity": null, "raman_active": true, "kinetic_energy": "Hf 49%, Ta 37%"}, {"frequency_cm-1": 112, "symmetry": "E (⊥ c)", "relative_intensity": 0, "raman_active": true, "kinetic_energy": "Sc 36%, Hf 30%, Ta 29%"}, {"frequency_cm-1": 130, "symmetry": "B1", "relative_intensity": null, "raman_active": true, "kinetic_energy": "O 100%"}, {"frequency_cm-1": 173, "symmetry": "E (⊥ c)", "relative_intensity": 10, "raman_active": true, "kinetic_energy": "Hf 57%, Ta 25%, O 17%"}, {"frequency_cm-1": 197, "symmetry": "A2", "relative_intensity": null, "raman_active": false, "kinetic_energy": "O 100%"}, {"frequency_cm-1": 211, "symmetry": "B2", "relative_intensity": null, "raman_active": true, "kinetic_energy": "Ta 50%, Hf 39%"}, {"frequency_cm-1": 213, "symmetry": "A2", "relative_intensity": null, "raman_active": false, "kinetic_energy": "O 100%"}, {"frequency_cm-1": 220, "symmetry": "E (⊥ c)", "relative_intensity": 82, "raman_active": true, "kinetic_energy": "O 69%, Ta 30%"}, {"frequency_cm-1": 229, "symmetry": "A1 (∥ c)", "relative_intensity": 10, "raman_active": true, "kinetic_energy": "Hf 62%, Ta 29%"}, {"frequency_cm-1": 242, "symmetry": "E (⊥ c)", "relative_intensity": 0, "raman_active": true, "kinetic_energy": "Sc 52%, O 30%"}, {"frequency_cm-1": 266, "symmetry": "E (⊥ c)", "relative_intensity": 14, "raman_active": true, "kinetic_energy": "O 74%, Sc 23%"}, {"frequency_cm-1": 277, "symmetry": "A1 (∥ c)", "relative_intensity": 100, "raman_active": true, "kinetic_energy": "O 71%, Ta 28%"}, {"frequency_cm-1": 293, "symmetry": "E (⊥ c)", "relative_intensity": 0, "raman_active": true, "kinetic_energy": "O 75%, Sc 16%"}, {"frequency_cm-1": 296, "symmetry": "E (⊥ c)", "relative_intensity": 10, "raman_active": true, "kinetic_energy": "Sc 57%, O 23%"}, {"frequency_cm-1": 320, "symmetry": "B1", "relative_intensity": null, "raman_active": true, "kinetic_energy": "O 100%"}, {"frequency_cm-1": 329, "symmetry": "B2", "relative_intensity": null, "raman_active": true, "kinetic_energy": "Sc 74%, O 17%"}, {"frequency_cm-1": 337, "symmetry": "A1 (∥ c)", "relative_intensity": 8, "raman_active": true, "kinetic_energy": "Sc 90%"}, {"frequency_cm-1": 380, "symmetry": "B1", "relative_intensity": null, "raman_active": true, "kinetic_energy": "O 100%"}, {"frequency_cm-1": 406, "symmetry": "E (⊥ c)", "relative_intensity": 1, "raman_active": true, "kinetic_energy": "O 95%"}, {"frequency_cm-1": 413, "symmetry": "A2", "relative_intensity": null, "raman_active": false, "kinetic_energy": "O 100%"}, {"frequency_cm-1": 414, "symmetry": "B2", "relative_intensity": null, "raman_active": true, "kinetic_energy": "O 95%"}, {"frequency_cm-1": 421, "symmetry": "E (⊥ c)", "relative_intensity": 6, "raman_active": true, "kinetic_energy": "O 98%", "motion": "stretches Hf–O"}, {"frequency_cm-1": 440, "symmetry": "E (⊥ c)", "relative_intensity": 3, "raman_active": true, "kinetic_energy": "O 99%"}, {"frequency_cm-1": 474, "symmetry": "E (⊥ c)", "relative_intensity": 67, "raman_active": true, "kinetic_energy": "O 94%", "motion": "stretches Ta–O"}, {"frequency_cm-1": 500, "symmetry": "A1 (∥ c)", "relative_intensity": 0, "raman_active": true, "kinetic_energy": "O 100%"}, {"frequency_cm-1": 515, "symmetry": "E (⊥ c)", "relative_intensity": 24, "raman_active": true, "kinetic_energy": "O 99%", "motion": "stretches Hf–O and Ta–O"}, {"frequency_cm-1": 529, "symmetry": "A1 (∥ c)", "relative_intensity": 2, "raman_active": true, "kinetic_energy": "O 100%"}, {"frequency_cm-1": 553, "symmetry": "E (⊥ c)", "relative_intensity": 2, "raman_active": true, "kinetic_energy": "O 100%", "motion": "stretches Ta–O"}, {"frequency_cm-1": 563, "symmetry": "B2", "relative_intensity": null, "raman_active": true, "kinetic_energy": "O 96%"}, {"frequency_cm-1": 610, "symmetry": "B2", "relative_intensity": null, "raman_active": true, "kinetic_energy": "O 99%", "motion": "stretches Hf–O and Ta–O"}, {"frequency_cm-1": 628, "symmetry": "A1 (∥ c)", "relative_intensity": 0, "raman_active": true, "kinetic_energy": "O 100%", "motion": "stretches Ta–O and Hf–O"}, {"frequency_cm-1": 673, "symmetry": "B2", "relative_intensity": null, "raman_active": true, "kinetic_energy": "O 91%", "motion": "stretches Hf–O"}, {"frequency_cm-1": 696, "symmetry": "A1 (∥ c)", "relative_intensity": 1, "raman_active": true, "kinetic_energy": "O 100%"}, {"frequency_cm-1": 717, "symmetry": "B2", "relative_intensity": null, "raman_active": true, "kinetic_energy": "O 88%", "motion": "stretches Ta–O"}, {"frequency_cm-1": 808, "symmetry": "A1 (∥ c)", "relative_intensity": 0, "raman_active": true, "kinetic_energy": "O 100%", "motion": "stretches Ta–O and Hf–O"}, {"frequency_cm-1": 836, "symmetry": "B2", "relative_intensity": null, "raman_active": true, "kinetic_energy": "O 99%", "motion": "stretches Ta–O and Hf–O"}]}, "structure": {"cell": {"a": 4.789, "c": 9.481}, "sites": [["Sc", "2a", 0, 0, 0], ["Hf", "2a", 0, 0, 0.3329], ["Ta", "2a", 0, 0, 0.6671], ["O", "4c", 0.1904, 0.1904, 0.5073], ["O", "4c", 0.1931, 0.1931, 0.8248], ["O", "4c", 0.2046, 0.2046, 0.1698]], "relaxed_in": "r²SCAN", "starting_structure": "a calculated one from the Alexandria database"}, "ground_state": {"method": "r²SCAN", "program": "dft", "energy_above_hull_meV_per_atom": 29, "magnetic_order": "none"}, "notes_on_the_results": {"notes": ["The second strongest line, at 220 cm⁻¹, is 82% as strong as the strongest, so a small error could make them change places.", "The Born charges, as means over directions and each element's atoms, are 4.31 for Sc, 5.72 for Hf, 6.97 for Ta and −2.83 for O. A line's dipole needn't follow from the mean Born charges, since their principal values run from −4.68 to −1.31 for O."]}, "run_times": {"this_property": ["r²SCAN DFPT Γ-point phonons, permittivity and Born charges with their ground state (18 atoms, 75 k-points, further k-points of its own for the field's response): 29 s on 16 vCPUs (AMD EPYC)."]}}